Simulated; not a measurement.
{"formula": "InVSe3", "space_group": "P2_1/m", "property": "band gap", "method": {"name": "HSE06, without phonons or spin–orbit coupling", "program": "The DFT code for HSE06 without symmetry, with its own PAW data, and the DFT code for the rest", "known_error": "In our tests on 44 magnetic insulators of 3d metals, HSE06 missed the measured gap, mostly an edge of absorption, by 0.7 eV on average, and was usually too wide."}, "notes": ["Whether the gap is direct is judged in the zone of the magnetic cell, which is twice as large as the crystal's primitive cell and folds its bands.", "HSE06 can open a false gap in a magnetic chalcogenide, pnictide or intermetallic compound of V, Cr, Fe, Co or Ni that is really a metal, or make a real gap far too wide: in one of our tests three times the measured one.", "HSE06 with spin–orbit coupling isn't set up here for magnets.", "Spin–orbit coupling, which is left out, may change this gap.", "The remaining notes are on the crystal's structure and ground state.", "r²SCAN can choose the wrong magnetic order, or give one to a crystal that really has none."], "structure": {"cell": {"a": 6.89, "b": 3.898, "c": 9.008, "beta": 94.38}, "sites": [["In", "2e", 0.1764, 0.25, 0.3993], ["V", "2e", 0.4213, 0.25, 0.8682], ["Se", "2e", 0.0687, 0.25, 0.6803], ["Se", "2e", 0.5203, 0.25, 0.3194], ["Se", "2e", 0.7379, 0.25, 0.9958]], "relaxed_in": "r²SCAN", "starting_structure": "a calculated one from the Alexandria database"}, "values": {"band_gap_eV": 1.06, "gap_type": "indirect", "least_direct_gap_eV": 1.16, "band_gap_with_spin_orbit_eV": null}, "ground_state": {"method": "r²SCAN", "program": "dft", "energy_above_hull_meV_per_atom": 54, "band_gap_eV": 0.39, "magnetic_order": "antiferromagnetic"}, "notes_on_the_results": {"notes": ["HSE06 was run without symmetry, from five starts, in each of which it was first converged with the atoms moved at random by about 0.03 Å in each coordinate.", "All five reached the state that is given.", "That state lies 0.45 meV per atom below the one that HSE06 reaches from the usual start, with symmetry, on the same structure.", "Further starts, or a larger cell, might reach a lower state.", "The structure wasn't relaxed in HSE06's state, and any distortion would change the gap.", "If that state has less symmetry than the structure, an edge may lie at only some of the k-points that the structure makes equivalent."]}, "run_times": {"this_property": ["HSE06 single point with band energies (20 atoms, 18 k-points, bands at 9 k-points, spin-polarised): 3.2 min on 16 vCPUs (AMD EPYC).", "PBEsol+U single point, 2 runs (20 atoms, 8 k-points, spin-polarised): 13 to 15 s each on 4 vCPUs (AMD EPYC).", "PBEsol+U search for the lowest filling of the orbitals (20 atoms, 8 k-points, spin-polarised, light settings): 2.1 min on 4 vCPUs (AMD EPYC).", "HSE06 single point with band energies (20 atoms, 18 k-points, bands at 9 k-points, spin-polarised): 21 min on 16 vCPUs (AMD EPYC).", "HSE06 single point with band energies (20 atoms, 18 k-points, spin-polarised, from the usual start, bands at 9 k-points): 8.5 min on 16 vCPUs (Intel Xeon).", "HSE06 search for a lower state (20 atoms, 18 k-points, spin-polarised, without symmetry, with all 5 starts and their SCFs on moved atoms, bands at 11 k-points): 65 min on 16 vCPUs (Intel Xeon).", "Together these used 26 vCPU-hours."]}}